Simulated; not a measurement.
{"formula": "BaNd2CuO5", "space_group": "P4/mbm", "property": "the electronic and static permittivities, Born charges and optical vibrations at Γ", "method": {"name": "the dielectric response, starting from the crystal as relaxed in BLYP", "program": "our DFT code", "run_in": "BLYP", "as_run": ["Our DFT code calculated the response to a field and the vibrations at Γ by perturbation theory in BLYP, for the relaxed crystal, in its magnetic order."], "by_quantity": ["birefringence: BLYP, of the electrons alone, at long wavelengths; in size", "refractive index: BLYP, of the electrons alone, at long wavelengths"], "in_general": "Perturbation theory gives the electronic permittivity and, except in most magnets, the Born charges. Where it can't take the ground state's functional, another stands in. Harmonic vibrations give the ions' part. Against measurements, r²SCAN's electronic permittivity was typically 5% off (HSE06's 2%), at worst 31% high or 66% low, and the top frequency 3%. Across 120 crystals, r²SCAN's static permittivity was typically 4% off below 20, and 21% above. Our DFT code gives the electrons' response and force constants. A repeat uses VASP. Our own scripts take slopes where runs give only forces or Berry phases, impose symmetry and sum rules, find the modes, and apply Gonze and Lee's formulas.", "caveats": ["In our tests r²SCAN's ε∞ was 7% above measurement in GaAs, but 29% in Cu₂O, whose band edge has d states.", "Our PAW files hold the 4f electrons of Nd in the core, as those of a trivalent ion, so its 4f moments and levels are left out unless a method treats that shell by name."]}, "notes": ["Our DFT code calculated the response to a field and the vibrations at Γ by perturbation theory in BLYP, for the relaxed crystal, in its magnetic order."], "caution": "Some of these results are doubtful; see the notes after them.", "structure": {"cell": {"a": 6.853, "c": 5.952}, "sites": [["Ba", "2a", 0, 0, 0], ["Nd", "4h", 0.1742, 0.6742, 0.5], ["Cu", "2d", 0, 0.5, 0], ["O", "2b", 0, 0, 0.5], ["O", "8k", 0.3616, 0.8616, 0.2433]], "relaxed_in": "BLYP", "starting_structure": "a measured one from the Crystallography Open Database"}, "values": {"electronic_permittivity": 5.43, "static_permittivity": 30.5, "refractive_index": 2.331, "birefringence": 0.153, "lowest_optical_vibration_at_Γ_in_cm⁻¹": 41, "highest_vibration_at_Γ_without_the_longitudinal_shift_in_cm⁻¹": 595, "highest_vibration_at_Γ_with_the_longitudinal_shift_in_cm⁻¹": 595}, "notes_on_the_results": {"notes": ["Electronic permittivity ε∞, with the ions held: 5.19 in the plane of a and b and 5.91 along c, with a mean of 5.43. Well below the gap and above the vibrations, the mean gives a refractive index of 2.331, and the birefringence is 0.153, with the higher index for a field along c. In BLYP, whose gaps are usually too narrow, the least direct gap is only 0.96 eV, so the index and the figures that follow from it may be too large. In our tests r²SCAN's ε∞ was 7% above measurement in GaAs, but 29% in Cu₂O, whose band edge has d states.", "Born charges in e, as means over directions: Ba +2.79, Nd +4.12 (principal values +3.78, +3.82 and +4.77), Cu +1.41 (principal values +0.10, +1.66 and +2.49), O1 −2.70 (principal values −3.01, −3.01 and −2.10), O2 −2.44 (principal values −3.16, −2.09 and −2.06).", "Static permittivity, with the ions free and the cell held: 30.8 in the plane of a and b and 29.8 along c, with a mean of 30.5. Of the 25.0 that the ions add to the mean, 7.99 comes from the vibration at 129 cm⁻¹ (kinetic energy 50% Cu, 30% O and 19% Nd), 4.97 from that at 82 cm⁻¹ (70% Ba and 16% O) and 2.61 from that at 217 cm⁻¹ (57% O and 41% Cu). The lowest vibration that adds 0.1 or more is at 80 cm⁻¹ (73% Ba and 22% Nd), and adds 2.05. The polar vibrations' mean frequency, weighted by what each adds and taken over inverse squares, is 119 cm⁻¹.", "Optical vibrations at Γ, without the longitudinal shift, run from 41 to 595 cm⁻¹, and number 51. The lowest one's kinetic energy is 93% O, and the highest one's 99% O. With the field that a long polar wave brings, the polar vibrations reach 576 cm⁻¹ at most, so the highest frequency is still the 595 of one that isn't polar."], "on_the_method": {"caveats": ["In BLYP, whose gaps are usually too narrow, the least direct gap is only 0.96 eV, so the index and the figures that follow from it may be too large."]}}, "run_times": {"this_calculation": ["Our DFT code, BLYP DFPT Γ-point phonons, permittivity and Born charges with their ground state (36 atoms, 75 k-points, 144-point k-mesh for the field's response in a reduced basis, spin-polarised): 53 min on 32 vCPUs (Intel Xeon)."]}}